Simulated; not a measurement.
{"formula": "La6Au5In", "space_group": "Immm", "property": "optical response and colour of a metal", "method": {"name": "r²SCAN", "program": "dft", "known_error": "In our tests on 21 metals, its reflectance near 633 nm missed the measured one by 4 percentage points in the median, but by 19 to 28 in copper, TiN and AuAl₂, and in an earlier test by 38 in VN."}, "notes": ["The spectrum is that of independent particles, without local fields or spin–orbit coupling. The free electrons' damping isn't calculated, but taken as 0.1 eV. The transitions between bands are smeared by 0.1 eV, and their lifetimes, which would smooth peaks and dips, are left out.", "A reflectance is a flat surface's at normal incidence, and the colour is that of its mirror reflection in daylight. They and ε are means over polarisations. The film is free-standing and has that mean ε, and the sunlight is AM1.5G. The sphere is far smaller than the wavelength, and a value for a range is a mean over photon energy.", "r²SCAN puts the filled d bands of Au too high, so any transitions from them begin too low, in a true metal by some tenths of an eV. r²SCAN misplaces the f levels of La, so the transitions from or to them are unreliable.", "The lowest plasmon is taken as the first energy at which ε₁ rises through zero with an ε₂ under 2, or under 5 if that zero is sharp. The strongest peak of energy loss can lie far higher. Over 8 eV ε₁ often grazes zero, so the plasmon can be many eV wide, and another zero could have counted. Its energy hasn't been tested against measurement."], "structure": {"cell": {"a": 5.31, "b": 7.671, "c": 16.168}, "sites": [["La", "4g", 0, 0.2335, 0], ["La", "8l", 0, 0.2536, 0.328], ["Au", "2b", 0, 0.5, 0.5], ["Au", "4i", 0, 0, 0.1693], ["Au", "4j", 0.5, 0, 0.3518], ["In", "2c", 0.5, 0.5, 0]], "relaxed_in": "r²SCAN", "starting_structure": "a calculated one from the Alexandria database"}, "values": {"unscreened_plasma_energy_of_free_electrons_eV": 3.74, "least_unscreened_plasma_energy_over_polarisations_eV": 3.44, "polarisation_of_plasmon_and_onset": "along a", "lowest_plasmon_eV": 11.62, "interband_onset_eV": null, "reflectance_percent": {"450 nm": 52, "550 nm": 62, "633 nm": 60, "650 nm": 60}, "permittivity_at_633_nm": {"ε1": -6.5, "ε2": 17}, "interband_ε2": {"0.5 eV": 75, "0.75 eV": 42, "1 eV": 29, "1.25 eV": 24, "1.5 eV": 20, "2 eV": 16, "3 eV": 5.7, "5 eV": 8.1}, "plasmonic_quality_−ε1/ε2_at_633_nm": 0.39, "colour_CIELAB": {"L*": 82, "a*": -5, "b*": 8, "C*": 10}, "sunlight_absorbed_by_an_opaque_piece_percent": 38, "daylight_through_a_10_nm_film_percent": 30, "width_of_hyperbolic_range_eV": 0.0, "absorption_of_a_small_sphere_in_water_um2_per_um3": {"400 to 700 nm": 29, "700 to 1350 nm": 6.0}, "mean_interband_ε2_from_800_to_2500_nm": 34}, "ground_state": {"method": "r²SCAN", "program": "dft", "energy_above_hull_meV_per_atom": 65, "magnetic_order": "none"}, "notes_on_the_results": {"notes": ["The free electrons' plasma energy is 3.74 eV (4.0 along a, 3.8 along b and 3.4 along c). The plasmon is given for light polarised along a, where the crystal conducts best. That polarisation's ε₁ first rises through zero at 3.34 eV, but with an ε₂ of 4.7 that is too damped to count as a plasmon. With such a loss a zero counts only if its width is under a fifth of its energy, and this one's width is 1.13 eV. The lowest zero that is sharp, or has little loss, is the plasmon at 11.62 eV.", "Up to 8 eV, the mean ε₂ of the transitions between bands has a local peak of 11 at 4.7 eV. For light polarised along a, the ε₂ of the transitions between bands is already over 1 at 0.3 eV, the lowest energy that is looked at, so no onset is given. A clear window, in which it stays under 1 just above the plasmon, is looked for only where the plasmon lies under 5 eV.", "At 633 nm, depending on the polarisation, it reflects 61% along a, 59% along b and 59% along c, a contrast of 2 points.", "Between 0.5 and 5 eV, a small sphere of it in water absorbs with its most prominent peak at 3.13 eV, where its cross-section for each volume is 55 μm² per μm³ and ε is −1.9 + 5.1i for the polarisation that absorbs most. The sphere's plasmon needs ε₁ near −3.5 and a small ε₂.", "From 5.42 eV to 5.68 eV, ε₁ is negative for one polarisation and positive for another, and that is the widest of several such stretches. But to count as hyperbolic it has to be larger in size than ε₂ in both, and no such range is 0.05 eV wide. Within that stretch it comes nearest at 5.54 eV, where ε is 0.25 + 7.2i along a, −0.24 + 7.2i along b and 0.05 + 7.0i along c."]}, "run_times": {"this_property": ["r²SCAN single point with independent-particle optics (12 atoms, 192 k-points, 96-point k-mesh for the optics, 250 bands, k·p interpolation between the k-points): 6.1 min on 4 vCPUs (Intel Xeon)."]}}